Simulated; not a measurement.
{"formula": "C22H12MnO8", "space_group": "P-1", "property": "effective masses", "method": {"name": "r²SCAN+rVV10 without spin–orbit coupling or phonons, as the bare bands' conductivity masses, averaged over each edge's carriers at 300 K", "program": "The DFT code and BoltzTraP2 26.3.1", "known_error": "We have no test on magnets or on bands as narrow as its holes', whose masses depend strongly on the functional, and whose real carriers often hop as small polarons."}, "notes": ["A carrier's mass is the harmonic mean over directions.", "The distance to the next band is the least at one k-point, among the states within 0.1 eV of the edge.", "The moments are held in their order, which a real crystal may have lost at 300 K. Another order, even of nearly the same energy, can halve or double a heavy mass.", "Values are capped at 50 mₑ. A heavier mass is only rough, and the interpolation's noise can make it far too light.", "The remaining notes are on the crystal's structure and ground state.", "Without a U, the gap in r²SCAN+rVV10 of a compound with moments on an open d shell can be several times too narrow.", "r²SCAN+rVV10 can choose the wrong magnetic order, or give one to a crystal that really has none."], "caution": "Some of these results are doubtful; see the notes after them.", "values": {"electron_mass_mₑ": 2.7, "electron_masses_by_direction_mₑ": {"at 13° from [1−10]": 1.2, "at 27° from [110]": 4.3, "at 2° from the normal to the ab plane": 16}, "electron_density_of_states_mass_mₑ": 4.1, "effective_density_of_conduction_states_at_300_K_per_cm3": 2.1e+20, "distance_to_the_next_conduction_band_of_its_spin_eV": 0.01, "hole_mass_mₑ": "over 50", "hole_masses_by_direction_mₑ": {"at 8° from c": "over 50", "at 11° from the normal to the bc plane": "over 50", "normal to the ac plane": "over 50"}, "hole_density_of_states_mass_mₑ": 16, "effective_density_of_valence_states_at_300_K_per_cm3": 1.6e+21, "distance_to_the_next_valence_band_of_its_spin_eV": 0.32}, "structure": {"cell": {"a": 4.599, "b": 9.6, "c": 9.86, "alpha": 76.11, "beta": 80.51, "gamma": 79.32}, "sites": [["Mn", "1a", 0, 0, 0], ["H", "2i", 0.0697, 0.8255, 0.7488], ["H", "2i", 0.1698, 0.6371, 0.3081], ["H", "2i", 0.2987, 0.5943, 0.8848], ["H", "2i", 0.319, 0.2012, 0.6223], ["H", "2i", 0.4038, 0.4039, 0.4457], ["H", "2i", 0.4856, 0.2357, 1.0117], ["C", "2i", 0.0105, 0.7254, 0.7373], ["C", "2i", 0.0749, 0.4643, 0.7983], ["C", "2i", 0.1183, 0.5347, 0.2975], ["C", "2i", 0.1432, 0.5952, 0.813], ["C", "2i", 0.1985, 0.3259, 0.8856], ["C", "2i", 0.1925, 0.2718, 0.355], ["C", "2i", 0.2475, 0.4042, 0.3744], ["C", "2i", 0.3493, 0.1328, 0.4278], ["C", "2i", 0.4042, 0.1144, 0.5667], ["C", "2i", 0.4269, 0.0273, 0.2086], ["C", "2i", 0.4496, 0.0151, 0.3614], ["O", "2i", 0.1009, 0.2119, 0.8951], ["O", "2i", 0.2387, 0.9661, 0.1776], ["O", "2i", 0.3882, 0.9015, 0.8801], ["O", "2i", 0.4171, 0.3337, 0.9519]], "relaxed_in": "r²SCAN+rVV10", "starting_structure": "a measured one from the Crystallography Open Database"}, "ground_state": {"method": "r²SCAN+rVV10", "program": "dft", "energy_above_hull_meV_per_atom": 188, "magnetic_order": "antiferromagnetic"}, "notes_on_the_results": {"notes": ["Holes: 130 mₑ at 8° from c, 620 at 11° from the normal to the bc plane and 2500 normal to the ac plane, with a harmonic mean of 310. Their density-of-states mass, with all bands and valleys, is 15.8 mₑ. At the edge's own wavevector, the next band of its spin lies 0.34 eV lower. Among the states within 0.1 eV of the edge, that vertical distance falls to about 0.32 eV.", "The gap of these bands, 1.81 eV, is well under HSE06's, 3.24, so their edges may be other states than the real ones, or have other shapes.", "The magnetic cell is twice as large as the crystal's primitive cell. That folds the bands, so the next band can be the same one, brought from another wavevector.", "The remaining notes are on the crystal's structure and ground state.", "Its volume ends 9% smaller than in the measured structure from which it began."]}, "run_times": {"this_property": ["r²SCAN+rVV10 single point with band energies, 6 runs (86 atoms, 48 k-points, spin-polarised): from 50 s (bands at 1 k-point) to 5.8 min (bands at 320 k-points) on 16 vCPUs (AMD EPYC), summing to 21 min.", "BoltzTraP2, band interpolation and Boltzmann transport (86 atoms, 8 bands, 453 irreducible k-points): 6 s on 4 vCPUs (Intel Xeon).", "Together these used 5.7 vCPU-hours."]}}